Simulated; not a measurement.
{"formula": "Tl2URu3O12", "space_group": "P1", "property": "electric field gradients and quadrupole couplings", "method": {"name": "r²SCAN", "program": "dft", "known_error": "In our tests on 74 crystals, none a known magnet or with a U, 83 quadrupole couplings lay typically 10% from the measured ones, but small ones can be far off, and in four salts with nearly degenerate d orbitals Fe's Mössbauer splittings were mostly 1.6 to 3 times too large."}, "notes": ["The gradients are for atoms at rest. Vzz is the tensor's principal value of largest size. A coupling is the size of eQVzz/h, for the isotope's tabulated quadrupole moment Q (Stone, IAEA, INDC(NDS)-0833, 2021). A site's number counts its element's sites in the structure's order.", "Spin–orbit coupling is left out, which can move the gradients at and beside Tl and U. In our tests it moved some heavy elements' by next to nothing, and Bi's in Bi₂Se₃ by over half.", "We haven't compared a gradient at Tl1, Tl2, Tl3 and Tl4 with measurement, so the known error doesn't cover it.", "The gradients are those of the magnetic state, whose order, uneven filling of the orbitals or slight distortion can give a site a gradient or an asymmetry that the structure's symmetry forbids. Where it makes a site's atoms differ, the largest is given. An NQR line leaves out the hyperfine field of that order, which would split it.", "The remaining notes are on the crystal's structure and ground state.", "Without a U, r²SCAN can turn an insulating oxide or halide with moments into a metal.", "The magnetic orders were compared without spin–orbit coupling, which is strong on Ru, and can change which is lowest.", "r²SCAN can give a metal moments that are too large, or that the real one lacks, and can choose the wrong order."], "caution": "Some of these results are doubtful; see the notes after them.", "values": {"sites": {"Tl1": {"Vzz_1e21_V_per_m2": 38.2, "asymmetry": 0.1}, "Tl2": {"Vzz_1e21_V_per_m2": 3.3, "asymmetry": 0.63}, "Tl3": {"Vzz_1e21_V_per_m2": 16.4, "asymmetry": 0.57}, "Tl4": {"Vzz_1e21_V_per_m2": 4.23, "asymmetry": 0.5}, "U1": {"Vzz_1e21_V_per_m2": null}, "U2": {"Vzz_1e21_V_per_m2": null}, "Ru1": {"Vzz_1e21_V_per_m2": -4.0, "asymmetry": 0.51, "isotope": "101Ru", "quadrupole_coupling_size_MHz": 44.5, "highest_NQR_line_MHz": 12.8}, "Ru2": {"Vzz_1e21_V_per_m2": -3.62, "asymmetry": 0.56, "isotope": "101Ru", "quadrupole_coupling_size_MHz": 40.2, "highest_NQR_line_MHz": 11.4}, "Ru3": {"Vzz_1e21_V_per_m2": 2.37, "asymmetry": 0.76, "isotope": "101Ru", "quadrupole_coupling_size_MHz": 26.4, "highest_NQR_line_MHz": 7.27}, "Ru4": {"Vzz_1e21_V_per_m2": -3.21, "asymmetry": 0.19, "isotope": "101Ru", "quadrupole_coupling_size_MHz": 35.7, "highest_NQR_line_MHz": 10.6}, "Ru5": {"Vzz_1e21_V_per_m2": 2.55, "asymmetry": 0.68, "isotope": "101Ru", "quadrupole_coupling_size_MHz": 28.4, "highest_NQR_line_MHz": 7.91}, "Ru6": {"Vzz_1e21_V_per_m2": -2.97, "asymmetry": 0.67, "isotope": "101Ru", "quadrupole_coupling_size_MHz": 33.0, "highest_NQR_line_MHz": 9.23}, "O1": {"Vzz_1e21_V_per_m2": 6.11, "asymmetry": 0.67, "Vzz_axis": "along a", "isotope": "17O", "quadrupole_coupling_size_MHz": 3.78, "highest_NQR_line_MHz": 1.06}, "O2": {"Vzz_1e21_V_per_m2": -6.39, "asymmetry": 0.99, "isotope": "17O", "quadrupole_coupling_size_MHz": 3.96, "highest_NQR_line_MHz": 1.05}, "O3": {"Vzz_1e21_V_per_m2": 5.54, "asymmetry": 0.48, "Vzz_axis": "towards a neighbouring Ru", "isotope": "17O", "quadrupole_coupling_size_MHz": 3.43, "highest_NQR_line_MHz": 0.988}, "O4": {"Vzz_1e21_V_per_m2": 6.67, "asymmetry": 0.67, "Vzz_axis": "at 14° to its shortest bond (to Ru)", "isotope": "17O", "quadrupole_coupling_size_MHz": 4.13, "highest_NQR_line_MHz": 1.15}, "O5": {"Vzz_1e21_V_per_m2": 6.66, "asymmetry": 0.11, "Vzz_axis": "towards a neighbouring Ru", "isotope": "17O", "quadrupole_coupling_size_MHz": 4.12, "highest_NQR_line_MHz": 1.23}, "O6": {"Vzz_1e21_V_per_m2": 6.92, "asymmetry": 0.36, "Vzz_axis": "at 20° to its shortest bond (to Ru)", "isotope": "17O", "quadrupole_coupling_size_MHz": 4.29, "highest_NQR_line_MHz": 1.25}, "O7": {"Vzz_1e21_V_per_m2": 5.53, "asymmetry": 0.5, "Vzz_axis": "towards a neighbouring Ru", "isotope": "17O", "quadrupole_coupling_size_MHz": 3.42, "highest_NQR_line_MHz": 0.983}, "O8": {"Vzz_1e21_V_per_m2": -6.92, "asymmetry": 0.5, "Vzz_axis": "at 80° to its shortest bond (to Ru)", "isotope": "17O", "quadrupole_coupling_size_MHz": 4.28, "highest_NQR_line_MHz": 1.23}, "O9": {"Vzz_1e21_V_per_m2": 5.97, "asymmetry": 0.4, "Vzz_axis": "towards a neighbouring Ru", "isotope": "17O", "quadrupole_coupling_size_MHz": 3.69, "highest_NQR_line_MHz": 1.08}, "O10": {"Vzz_1e21_V_per_m2": 6.05, "asymmetry": 0.56, "Vzz_axis": "towards a neighbouring Ru", "isotope": "17O", "quadrupole_coupling_size_MHz": 3.74, "highest_NQR_line_MHz": 1.07}, "O11": {"Vzz_1e21_V_per_m2": 5.81, "asymmetry": 0.86, "Vzz_axis": "at 20° to its shortest bond (to Ru)", "isotope": "17O", "quadrupole_coupling_size_MHz": 3.6, "highest_NQR_line_MHz": 0.974}, "O12": {"Vzz_1e21_V_per_m2": 5.85, "asymmetry": 0.32, "Vzz_axis": "towards a neighbouring Ru", "isotope": "17O", "quadrupole_coupling_size_MHz": 3.62, "highest_NQR_line_MHz": 1.07}, "O13": {"Vzz_1e21_V_per_m2": -6.06, "asymmetry": 0.98, "isotope": "17O", "quadrupole_coupling_size_MHz": 3.75, "highest_NQR_line_MHz": 0.996}, "O14": {"Vzz_1e21_V_per_m2": 5.39, "asymmetry": 0.75, "Vzz_axis": "along a", "isotope": "17O", "quadrupole_coupling_size_MHz": 3.34, "highest_NQR_line_MHz": 0.921}, "O15": {"Vzz_1e21_V_per_m2": 5.57, "asymmetry": 0.63, "Vzz_axis": "towards a neighbouring Ru", "isotope": "17O", "quadrupole_coupling_size_MHz": 3.45, "highest_NQR_line_MHz": 0.969}, "O16": {"Vzz_1e21_V_per_m2": 6.73, "asymmetry": 0.11, "Vzz_axis": "towards a neighbouring Ru", "isotope": "17O", "quadrupole_coupling_size_MHz": 4.16, "highest_NQR_line_MHz": 1.25}, "O17": {"Vzz_1e21_V_per_m2": -6.76, "asymmetry": 0.77, "Vzz_axis": "at 80° to its shortest bond (to Ru)", "isotope": "17O", "quadrupole_coupling_size_MHz": 4.18, "highest_NQR_line_MHz": 1.15}, "O18": {"Vzz_1e21_V_per_m2": -7.03, "asymmetry": 0.62, "Vzz_axis": "at 79° to its shortest bond (to Ru)", "isotope": "17O", "quadrupole_coupling_size_MHz": 4.35, "highest_NQR_line_MHz": 1.23}, "O19": {"Vzz_1e21_V_per_m2": 5.7, "asymmetry": 0.61, "Vzz_axis": "towards a neighbouring Ru", "isotope": "17O", "quadrupole_coupling_size_MHz": 3.53, "highest_NQR_line_MHz": 0.996}, "O20": {"Vzz_1e21_V_per_m2": 6.15, "asymmetry": 0.45, "Vzz_axis": "towards a neighbouring Ru", "isotope": "17O", "quadrupole_coupling_size_MHz": 3.81, "highest_NQR_line_MHz": 1.1}, "O21": {"Vzz_1e21_V_per_m2": 5.96, "asymmetry": 0.3, "Vzz_axis": "towards a neighbouring Ru", "isotope": "17O", "quadrupole_coupling_size_MHz": 3.69, "highest_NQR_line_MHz": 1.09}, "O22": {"Vzz_1e21_V_per_m2": 6.92, "asymmetry": 0.44, "Vzz_axis": "at 20° to its shortest bond (to Ru)", "isotope": "17O", "quadrupole_coupling_size_MHz": 4.28, "highest_NQR_line_MHz": 1.24}, "O23": {"Vzz_1e21_V_per_m2": 5.7, "asymmetry": 0.56, "Vzz_axis": "at 13° to its shortest bond (to Ru)", "isotope": "17O", "quadrupole_coupling_size_MHz": 3.53, "highest_NQR_line_MHz": 1.0}, "O24": {"Vzz_1e21_V_per_m2": 5.92, "asymmetry": 0.38, "Vzz_axis": "towards a neighbouring Ru", "isotope": "17O", "quadrupole_coupling_size_MHz": 3.67, "highest_NQR_line_MHz": 1.07}}}, "structure": {"cell": {"a": 7.176, "b": 7.525, "c": 10.398, "alpha": 86.56, "beta": 89.76, "gamma": 89.9}, "sites": [["Tl", "1a", 0, 0, 0], ["Tl", "1a", 0.0037, 0.3713, 0.1794], ["Tl", "1a", 0.4932, 0.4032, 0.4547], ["Tl", "1a", 0.5042, 0.849, 0.6782], ["U", "1a", 0.0021, 0.0133, 0.5055], ["U", "1a", 0.5019, 0.5126, 0.005], ["Ru", "1a", 0.0003, 0.5141, 0.5076], ["Ru", "1a", 0.2476, 0.2654, 0.7566], ["Ru", "1a", 0.2543, 0.766, 0.2569], ["Ru", "1a", 0.501, 0.0137, 0.0066], ["Ru", "1a", 0.7505, 0.2639, 0.7555], ["Ru", "1a", 0.7525, 0.7644, 0.2557], ["O", "1a", 0.0005, 0.2439, 0.8199], ["O", "1a", 0.0025, 0.7761, 0.1881], ["O", "1a", 0.0084, 0.279, 0.4352], ["O", "1a", 0.1864, 0.5823, 0.3815], ["O", "1a", 0.1998, 0.9469, 0.3744], ["O", "1a", 0.2008, 0.442, 0.6217], ["O", "1a", 0.2046, 0.0797, 0.6361], ["O", "1a", 0.2995, 0.0749, 0.8884], ["O", "1a", 0.2995, 0.4421, 0.8749], ["O", "1a", 0.3011, 0.5743, 0.138], ["O", "1a", 0.3033, 0.9423, 0.1209], ["O", "1a", 0.4973, 0.2471, 0.0695], ["O", "1a", 0.5011, 0.2634, 0.7016], ["O", "1a", 0.5023, 0.7553, 0.3047], ["O", "1a", 0.5064, 0.7787, 0.9372], ["O", "1a", 0.6967, 0.4461, 0.8737], ["O", "1a", 0.6998, 0.0781, 0.8874], ["O", "1a", 0.7043, 0.9482, 0.1205], ["O", "1a", 0.7087, 0.579, 0.1354], ["O", "1a", 0.7986, 0.0742, 0.6365], ["O", "1a", 0.8043, 0.9419, 0.3742], ["O", "1a", 0.8082, 0.5761, 0.3829], ["O", "1a", 0.8198, 0.4331, 0.6258], ["O", "1a", 0.9966, 0.7459, 0.5698]], "relaxed_in": "r²SCAN", "starting_structure": "a calculated one from the Alexandria database"}, "ground_state": {"method": "r²SCAN", "program": "dft", "energy_above_hull_meV_per_atom": 69, "magnetic_order": "ferrimagnetic"}, "notes_on_the_results": {"notes": ["In 10²¹ V/m², Vzz comes out as −18.5 (asymmetry 0.57) at U1 and −18.4 (asymmetry 0.50) at U2. That isn't given as a value, since the f shell may be partly filled, and this calculation can't be relied on for which of its orbitals are filled.", "By Löwdin's projections, O18's p orbital along the axis of Vzz holds 1.71 electrons, and the two across it 1.55 each on average; O22's p orbital along the axis of Vzz holds 1.51 electrons, and the two across it 1.66 each on average; O6's p orbital along the axis of Vzz holds 1.50 electrons, and the two across it 1.65 each on average. These counts move charge from anions to cations, so they compare only between sites with like neighbours, and to about 0.03 electron. In our tests an imbalance of under 0.2 electron followed the gradient poorly.", "At Tl1, Tl2, Tl3, Tl4, Ru1, Ru2, Ru3, Ru4, Ru5 and Ru6, a coarser mesh of k-points may change the gradient by up to a quarter, or by 0.04 × 10²¹ V/m² where it is small.", "Where the asymmetry is near 1, Vzz's sign and axis say little.", "The remaining notes are on the crystal's structure and ground state.", "The crystal's relaxation began in space group R-3m with 18 atoms in the primitive cell, and didn't keep that symmetry."]}, "run_times": {"this_property": ["r²SCAN single point with electric field gradients, 2 runs (36 atoms, spin-polarised): 5.9 min (96 k-points) and 22 min (192 k-points) on 16 vCPUs (Intel Xeon).", "r²SCAN single point (36 atoms, 168 k-points, spin-polarised): 28 min on 16 vCPUs (Intel Xeon).", "Together these used 15 vCPU-hours."]}}